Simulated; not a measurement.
{"series": "A metal's adatom takes a ligand from the terrace and desorbs (the metal and its face: Pt on Pt(111); the element that it takes: F; the atoms of that element that it already has: 1; its other ligands, which are O atoms: 0)", "what_changes": "the atoms of that element on the cell's terrace", "about": "These values are gathered from the members' own records, and the series may have further members that aren't given here. A pair of members is compared in the methods that have both. The methods disagree on it if two put it in opposite orders, each by more than any stated margin, and it's otherwise too close to tell if one is within that margin. Signs are counted likewise. A percentage is null where the mean size is within the margin. Agreement between methods doesn't show that they're right.", "quantities": [{"quantity": "the barrier to the ligand's uptake, from the lowest earlier minimum, in eV", "methods_and_checks": ["Plane-wave PAW DFT on slabs in the DFT code, with no zero-point terms. A learned potential proposed the structures, r²SCAN+rVV10 converged them, and any other method is a single point on those. This sort of step hasn't been checked against measurements. In a related check of 14 measured bonds of H, O, Cl and I atoms to metals, r²SCAN+rVV10 overbound by a mean 12% (28% in the four with a halogen), where RPBE erred by 5%. RPBE has no dispersion term, so can put a state that dispersion binds, as it does a large adsorbed molecule, far too high. The methods' agreement is therefore also counted without it. Each member's path starts from just one arrangement. So a difference of several tenths of an eV, or as much as a barrier itself, may only reflect the side from which the ligand comes, or a missed path."], "members": [{"member": "1", "note": "Its own record lists a doubt. Its path ends 0.40 eV above the lowest adsorbed product found.", "r²SCAN+rVV10": 0.28, "RPBE": 0.19}, {"member": "4", "note": "Its own record lists a doubt. The barrier counts from before a move of 2.8 Å to the path's start, whose own saddle wasn't located. Its path ends 0.70 eV above the lowest adsorbed product found. ", "r²SCAN+rVV10": 0.37, "rev-vdW-DF2": 0.38, "RPBE": 0.44}]}, {"quantity": "the reaction energy of the ligand's uptake, to the lowest adsorbed product found, in eV", "methods_and_checks": ["Plane-wave PAW DFT on slabs in the DFT code, with no zero-point terms. A learned potential proposed the structures, r²SCAN+rVV10 converged them, and any other method is a single point on those. This sort of step hasn't been checked against measurements. In a related check of 14 measured bonds of H, O, Cl and I atoms to metals, r²SCAN+rVV10 overbound by a mean 12% (28% in the four with a halogen), where RPBE erred by 5%. RPBE has no dispersion term, so can put a state that dispersion binds, as it does a large adsorbed molecule, far too high. The methods' agreement is therefore also counted without it."], "members": [{"member": "1", "note": "Its own record lists a doubt. r²SCAN+rVV10 chose that product, and in RPBE the path's end is lower.", "r²SCAN+rVV10": -0.13, "rev-vdW-DF2": 0.01}, {"member": "4", "note": "Its own record lists a doubt.", "r²SCAN+rVV10": -0.34, "rev-vdW-DF2": -0.14, "RPBE": 0.12}]}, {"quantity": "the desorption energy of the lowest adsorbed product found, in eV", "methods_and_checks": ["Plane-wave PAW DFT on slabs in the DFT code, with no zero-point terms. A learned potential proposed the structures, r²SCAN+rVV10 converged them, and any other method is a single point on those. This sort of step hasn't been checked against measurements. In a related check of 14 measured bonds of H, O, Cl and I atoms to metals, r²SCAN+rVV10 overbound by a mean 12% (28% in the four with a halogen), where RPBE erred by 5%. RPBE has no dispersion term, so can put a state that dispersion binds, as it does a large adsorbed molecule, far too high. The methods' agreement is therefore also counted without it."], "members": [{"member": "1", "note": "Its own record lists a doubt. r²SCAN+rVV10 chose that product, and in RPBE the path's end is lower.", "r²SCAN+rVV10": 3.02, "rev-vdW-DF2": 2.65, "RPBE": 1.48}, {"member": "4", "note": "Its own record lists a doubt.", "r²SCAN+rVV10": 3.09, "rev-vdW-DF2": 2.66, "RPBE": 1.36}], "agreement": {"margin": 0.03, "all methods but RPBE": {"on_each_member's_sign": {"agree": 2, "disagree": 0}, "on_each_pair's_order": {"agree": 0, "disagree": 0, "too_close_to_tell": 1}}, "all methods": {"on_each_member's_sign": {"agree": 2, "disagree": 0}, "on_each_pair's_order": {"agree": 0, "disagree": 1}}, "rev-vdW-DF2 against r²SCAN+rVV10": {"on_each_member's_sign": {"agree": 2, "disagree": 0}, "on_each_pair's_order": {"agree": 0, "disagree": 0, "too_close_to_tell": 1}, "mean_difference": -0.4, "mean_absolute_difference_as_percent_of_the_mean_size": 13.1, "mean_absolute_difference_in_changes_between_members_as_percent_of_their_mean_size": 85.7}, "RPBE against r²SCAN+rVV10": {"on_each_member's_sign": {"agree": 2, "disagree": 0}, "on_each_pair's_order": {"agree": 0, "disagree": 1}, "mean_difference": -1.63, "mean_absolute_difference_as_percent_of_the_mean_size": 53.5, "mean_absolute_difference_in_changes_between_members_as_percent_of_their_mean_size": 271.4}}}, {"quantity": "the reaction energy, to the product in the gas, in eV", "methods_and_checks": ["Plane-wave PAW DFT on slabs in the DFT code, with no zero-point terms. A learned potential proposed the structures, r²SCAN+rVV10 converged them, and any other method is a single point on those. This sort of step hasn't been checked against measurements. In a related check of 14 measured bonds of H, O, Cl and I atoms to metals, r²SCAN+rVV10 overbound by a mean 12% (28% in the four with a halogen), where RPBE erred by 5%. RPBE has no dispersion term, so can put a state that dispersion binds, as it does a large adsorbed molecule, far too high. The methods' agreement is therefore also counted without it."], "members": [{"member": "1", "note": "Its own record lists a doubt.", "r²SCAN+rVV10": 2.89, "rev-vdW-DF2": 2.66, "RPBE": 1.71}, {"member": "4", "note": "Its own record lists a doubt.", "r²SCAN+rVV10": 2.75, "rev-vdW-DF2": 2.52, "RPBE": 1.49}], "agreement": {"margin": 0.03, "all methods but RPBE": {"on_each_member's_sign": {"agree": 2, "disagree": 0}, "on_each_pair's_order": {"agree": 1, "disagree": 0}}, "all methods": {"on_each_member's_sign": {"agree": 2, "disagree": 0}, "on_each_pair's_order": {"agree": 1, "disagree": 0}}, "rev-vdW-DF2 against r²SCAN+rVV10": {"on_each_member's_sign": {"agree": 2, "disagree": 0}, "on_each_pair's_order": {"agree": 1, "disagree": 0}, "mean_absolute_difference_as_percent_of_the_mean_size": 8.2, "mean_absolute_difference_in_changes_between_members_as_percent_of_their_mean_size": 0.0}, "RPBE against r²SCAN+rVV10": {"on_each_member's_sign": {"agree": 2, "disagree": 0}, "on_each_pair's_order": {"agree": 1, "disagree": 0}, "mean_difference": -1.22, "mean_absolute_difference_as_percent_of_the_mean_size": 43.3, "mean_absolute_difference_in_changes_between_members_as_percent_of_their_mean_size": 57.1}}}]}